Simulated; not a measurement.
{"formula": "HgBeTe2", "space_group": "I-42d", "property": "surface energy and band edges", "of": {"face": "(1 0 1)", "terminations": ["Te, with Be at 0.40 Å beneath it as cut", "Hg, with Te at 0.68 Å beneath it as cut"]}, "method": {"name": "r²SCAN+rVV10 on a slab", "program": "dft"}, "notes": ["The cut breaks 7.4 Hg–Te (2.82 Å) and 2.5 Be–Te (2.45 Å) bonds per nm², for the two new faces together.", "The slab's two sides differ, so its energy and stress are their means, and any pair of numbers is in the order of the terminations.", "The slab is bare and stoichiometric. A learned potential (PET-OMat) chose its cut.", "The values leave out spin–orbit coupling.", "The remaining notes are on the crystal's structure and ground state.", "The gap in r²SCAN+rVV10 is typically 20 to 30% too narrow, by our tests.", "With spin–orbit coupling a gap in r²SCAN+rVV10 is usually too narrow, so it needn't be nearer the real one than the gap without."], "caution": "Some of these results are doubtful; see the notes after them.", "values": {"mean_surface_energy_J_per_m2": null, "ionisation_energy_eV": null, "electron_affinity_eV": null}, "structure": {"cell": {"a": 6.127, "c": 11.804}, "sites": [["Hg", "4a", 0, 0, 0], ["Be", "4b", 0, 0, 0.5], ["Te", "8d", 0.3021, 0.25, 0.125]], "relaxed_in": "r²SCAN+rVV10", "starting_structure": "a calculated one from the Alexandria database", "slab": {"atoms": 64, "thickness_A": 21.8, "surface_cell": {"a": 7.32, "b": 11.34, "gamma": 101.2}}}, "ground_state": {"method": "r²SCAN+rVV10", "program": "dft", "energy_above_hull_meV_per_atom": 13, "magnetic_order": "none"}, "notes_on_the_results": {"notes": ["As cut, the slab has an electric field inside, from a polar cut or from charge that passes between its sides, and it wasn't relaxed. Another termination of this face needn't have one. Such a field tilts a slab's levels, and makes its energy depend on its thickness. So its figures are unreliable, and none is given as a value."], "on_the_method": {"known_error": "None applies, since it gives no value."}}, "run_times": {"this_property": ["The learned potential PET-OMat, first guess at the structure, which DFT may not use (8 atoms): 8 s on 4 vCPUs (AMD EPYC).", "The learned potential PET-OMat, screening and relaxations of candidate slabs, 3 runs (at most 128 atoms): from 49 s (1 face) to 4.9 min (13 faces) on 16 vCPUs, summing to 7.1 min.", "r²SCAN+rVV10 relaxation in a fixed cell (24 atoms, 9 k-points, cell with vacuum, 4 steps): 1.8 min on 4 vCPUs (Intel Xeon Platinum 8259CL).", "r²SCAN+rVV10 relaxation in a fixed cell, 9 runs (cell with vacuum): from 33 s (40 atoms, 3 k-points, 5 steps) to 2.4 min (64 atoms, 8 k-points, 6 steps) on 16 vCPUs (AMD EPYC), summing to 13 min.", "r²SCAN+rVV10 single point, 8 runs: from 6 s (8 atoms, 54 k-points) to 92 s (24 atoms, 9 k-points, cell with vacuum) on 4 vCPUs, summing to 5.9 min.", "r²SCAN+rVV10 single point, 19 runs: from 22 s (48 atoms, 4 k-points, cell with vacuum) to 5.3 min (64 atoms, 40 k-points, cell with vacuum) on 16 vCPUs (AMD EPYC), summing to 28 min.", "r²SCAN+rVV10 single point with band energies, 5 runs (cell with vacuum): from 82 s (40 atoms, 9 k-points, bands at 20 k-points) to 3.1 min (64 atoms, 12 k-points, bands at 17 k-points) on 16 vCPUs (AMD EPYC), summing to 12 min.", "r²SCAN+rVV10 single point with band energies, 2 runs (8 atoms, bands at 1 k-point): 9 s (32 k-points) and 10 s (75 k-points) on 4 vCPUs (AMD EPYC).", "HSE06 single point with band energies (8 atoms, 75 k-points, bands at 3 k-points): 37 s on 16 vCPUs (AMD EPYC).", "HSE06 single point, 2 runs (cell with vacuum): 7.3 min (24 atoms, 4 k-points) and 28 min (40 atoms, 2 k-points) on 16 vCPUs (AMD EPYC).", "HSE06 single point, 3 runs (48 atoms, cell with vacuum): from 11 min (2 k-points) to 34 min (6 k-points) on 32 vCPUs (AMD EPYC), summing to 71 min.", "Together these used 64 vCPU-hours.", "These runs were for 6 cuts of its faces together."]}}